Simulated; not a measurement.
{"title": "The resistivity that dilute Ga adds to Nb", "method": "Plane-wave PAW DFT in our DFT code, at 570 eV with a Fermi–Dirac smearing of 0.1 eV. In a small cell of 64 sites, r²SCAN relaxed each defect from one or more shaken starts with no symmetry, and the lowest end was searched for lower electronic and magnetic states in each functional but LAK, which is run without spin, and only where r²SCAN finds no moment. A moment that gains under 0.01 eV is dropped. That form, and up to two within 0.2 eV of it, were then relaxed with their symmetry held in a large cell of 216 sites at the crystal's own lattice, which chose between them. The resistivity is that of a lone defect in the infinite metal, to all orders in the large cell's self-consistent potential (on 4×4×4 k-points), and is averaged over its equivalent sites and orientations. One at.% is one defect for each 100 of the crystal's atoms. PBEsol, RPBE and LAK take the same structure, scaled to their own volume of the crystal. It's the cold, dilute limit, with no phonons, clusters or Kondo effect, and with no spin–orbit coupling unless that is named.", "our tests": "In our r²SCAN tests on about ten symmetric defects in six good metals, a denser mesh or a smearing of 0.04 eV changed the resistivity by at most 2%, and a cell of half the size by at most 4% (or 5% for one very weak scatterer). On 28 impurities' places, about twice as many fresh starts of the same kinds found nothing lower by more than about 0.01 eV, but other kinds of start often did. The functionals' spread is no bound on the error. Where H, B, C, N, O, F, P, S, Cl or Ar stands for a host atom, it was also searched from farther off that site. That found a lower form or pair at about one site in five, as their records say. Other guests had that search only in a few roomy hosts. About 600 of the searched sites also had a wider search in VASP, which led to a still lower form or pair at about 4% of them, so some of the rest probably have one too.", "lab check": "This method passed its lab check on elemental metals. The main method differed from the measured residual resistivities of 67 solutes and vacancies, in 12 elemental metals, by 30% on average, where our limit for passing is 35%. The 6 vacancies were off by a factor of 1.6 on average (5 too high), and the 12 solutes in cobalt by a factor of 1.6 on average (11 too low). The worst was a magnetic solute, too low by a factor of 4.9 in r²SCAN, but within a quarter in three other functionals. The main method differed from 6 less certain values, among them Ru's only two, by a factor of 2.3 on average. We found no measurement for Rh, Ir or a compound.", "host": {"formula": "Nb", "structure": "bcc", "space group": "Im-3m (229)", "a, b and c in r²SCAN, Å": [3.304, 3.304, 3.304]}, "defects": [{"defect": "Ga on the Nb site", "the added resistivity in the dilute limit, in µΩ·cm per at.%, as a mean over directions": {"r²SCAN": 4.83, "PBEsol": 4.66, "RPBE": 4.83, "LAK": 5.2}, "the methods' range, as % of their mean": 11, "that resistivity from the small cell, in r²SCAN": {"relaxed": 4.74, "with the host's atoms left on their sites": 4.48}, "the relaxed defect, in r²SCAN": {"nearest atoms' distances from it, Å (and those of their sites in the perfect crystal)": ["8 Nb at 2.87 (2.86)", "6 Nb at 3.27 (3.30)"], "largest move of a host atom, Å": 0.03, "swelling of the crystal at a fixed number of sites, Å³, from the stress": -3.4, "Bader charge, e": -0.86}, "search": {"starts": 1}}], "series": ["The resistivity of Ga in place of an atom in conductors for wiring", "The resistivity of foreign atoms on the Nb site of Nb"], "structures, in r²SCAN": {"crystal": {"primitive vectors, Å": [[-1.6522, 1.6522, 1.6522], [1.6522, -1.6522, 1.6522], [1.6522, 1.6522, -1.6522]], "atoms, Å": ["Nb 0 0 0"], "supercell, in primitive vectors": [[6, 0, 0], [0, 6, 0], [0, 0, 6]]}, "Ga on the Nb site": {"place in the crystal, Å": [0.0, 0.0, 0.0], "nearest atoms, from there": ["Ga 0 0 0", "Nb 1.659 1.659 -1.659", "Nb -1.659 -1.659 1.659", "Nb 1.659 -1.659 1.659", "Nb -1.659 1.659 -1.659", "Nb -1.659 1.659 1.659", "Nb 1.659 1.659 1.659", "Nb 1.659 -1.659 -1.659", "Nb -1.659 -1.659 -1.659", "Nb 3.271 0 0", "Nb -3.271 0 0", "Nb 0 3.271 0", "Nb 0 0 3.271", "Nb 0 -3.271 0", "Nb 0 0 -3.271", "Nb 0 -3.302 3.302", "Nb 0 3.302 -3.302", "Nb -3.302 0 3.302", "Nb 3.302 3.302 0", "Nb 3.302 0 3.302", "Nb -3.302 3.302 0", "Nb 0 3.302 3.302", "Nb 0 -3.302 -3.302", "Nb 3.302 0 -3.302", "Nb 3.302 -3.302 0", "Nb -3.302 0 -3.302", "Nb -3.302 -3.302 0"]}}, "run_times": ["r²SCAN relaxation of the perfect crystal in our DFT code (1 atoms): 4 s on 8 vCPUs (AMD EPYC).", "r²SCAN relaxations from several starts, without symmetry, in our DFT code (64 atoms): 995 s on 16 vCPUs (AMD EPYC 9755).", "r²SCAN search for lower electronic states in our DFT code (64 atoms): 942 s on 16 vCPUs (Intel Xeon 6975P-C).", "PBEsol stresses of the perfect crystal, for its volume, in our DFT code (1 atoms): 7 s on 8 vCPUs (AMD EPYC).", "PBEsol search for lower electronic states in our DFT code (64 atoms): 197 s on 16 vCPUs (Intel Xeon 6975P-C).", "RPBE stresses of the perfect crystal, for its volume, in our DFT code (1 atoms): 7 s on 8 vCPUs (AMD EPYC).", "RPBE search for lower electronic states in our DFT code (64 atoms): 229 s on 16 vCPUs (Intel Xeon 6975P-C).", "r²SCAN relaxation in our DFT code (216 atoms): 548 s on 16 vCPUs (Intel Xeon).", "r²SCAN residual resistivity in our DFT code, 3 runs (64 to 216 atoms): 98 to 430 s each on 16 vCPUs (AMD EPYC, Intel Xeon, Intel Xeon 6975P-C).", "PBEsol residual resistivity in our DFT code (216 atoms): 976 s on 16 vCPUs (Intel Xeon Platinum 8259CL).", "RPBE residual resistivity in our DFT code (216 atoms): 357 s on 16 vCPUs (AMD EPYC).", "LAK stresses of the perfect crystal, for its volume, in our DFT code (1 atoms): 10 s on 8 vCPUs (AMD EPYC).", "LAK residual resistivity in our DFT code (216 atoms): 849 s on 16 vCPUs (Intel Xeon).", "r²SCAN single point on the perfect supercell in our DFT code, 2 runs (64 to 216 atoms): 40 to 60 s each on 16 vCPUs (AMD EPYC, Intel Xeon).", "PBEsol single point on the perfect supercell in our DFT code (216 atoms): 57 s on 16 vCPUs (AMD EPYC).", "RPBE single point on the perfect supercell in our DFT code (216 atoms): 57 s on 16 vCPUs (AMD EPYC).", "r²SCAN stresses of the perfect crystal, for its volume, in our DFT code (1 atoms): 8 s on 8 vCPUs (AMD EPYC)."]}